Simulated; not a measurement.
{"subject": "The resistance of narrow polycrystalline lines, built up from calculated scattering by phonons, walls and grain boundaries", "material": "Au", "structure_type": "fcc", "space_group": "Fm-3m (225)", "assumed_line": "The line is assumed, and isn't taken from a real process. It fills a rectangular trench twice as deep as it's wide, at 295 K. Any liner covers both sides and the floor, and carries no current. The conductor is pure and fully ordered. Its grains are randomly oriented, each fills the whole section, and they meet on flat boundaries at right angles to the line. Unless stated, a grain is as long as the conductor is wide, and all four walls scatter every electron diffusely. What liner a conductor really needs isn't calculated.", "method": {"phonons": "Plane-wave PAW DFT, in r²SCAN, PBEsol, LAK (the meta-GGA of Lebeda, Aschebrock and Kümmel) and PBEsol+SOC (with spin–orbit coupling), of which the first is the main method. Each functional that has a value relaxed the perfect crystal at 0 K, without spin–orbit coupling, and the linearised Boltzmann equation was solved with its harmonic phonons and their couplings. That leaves out thermal expansion, anharmonicity, point defects, and scattering by other electrons or by spins. The program warns that its PAW datasets aren't fitted to LAK, but in five crystals ones made in the run, with relaxed cores, changed that bulk resistivity by under 0.3%.", "walls": "The section was then solved on the bulk's Fermi surface in the relaxation-time approximation, with each state's transport time from the nearest patch of that solution. Resistivities are averaged over 192 orientations, as for long grains in series. Surface states, confinement and changes of width along the line are left out, so a conductor under 5 nm wide gets no value.", "boundaries": "A boundary's specific resistance is from its Landauer transmission at 300 K in the same functional, less the perfect crystals' ballistic resistance, on a structure that r²SCAN relaxed at its own lattice from learned potentials' proposals. The mean is over clean, asymmetric, high-angle boundaries, drawn at random from those that fit a small cell. So it has no twin, low-angle boundary or impurity, unlike a real line's. The search may have missed a boundary's lowest form. All methods share a conductor's boundaries, so their agreement leaves out that sample's error.", "sum": "That mean, divided by the grains' length, is added to the single crystals' resistivity, by Matthiessen's rule. The resistance is that sum divided by the conductor's area inside any liner. Nothing is fitted to a measurement. In a test of that rule, free electrons with four metals' paths were traced through planes of the same transmission in a 12 nm trench. The lines came out about 3 to 13% over the sum if the planes passed all angles alike, most of all copper's, and 8 to 13% under it if they were smooth thin barriers, which reflect more at grazing angles.", "runs": "The table of runs leaves out the boundaries', the faces' and any other conductor's."}, "lab_checks": {"whole_lines": "No whole line was compared with a measurement. Its parts' methods were, on some conductors, and their errors carry over, not necessarily alike in each conductor.", "bulk": "This method passed its lab check on elemental metals. At room temperature the main method differed from the measured phonon-limited resistivities of 7 nonmagnetic cubic metals by 8% on average (6 too low), and gave no value for one hexagonal one. In the one magnet, whose scattering by spins it leaves out, it was 55% too low. It differed from less certain values for Ru by 13% on average (all too low).", "diffuse_walls": "This model passed its lab check on elemental metals' films. With diffuse faces the main method differed from 16 measured rises in resistivity of thin single-crystal films, of 6 elemental metals and nearly all from one laboratory, by 39% on average (12 too low), where our limit for passing is 50%, and gave about half of the one magnet's. It differed from 12 less certain values by a factor of 1.5 on average. An earlier study of this model missed a stricter limit on more films. Lines are unchecked. No compound has a firm check.", "elements'_general_boundaries": "This method missed its lab check. As a share of what measured polycrystals show for each boundary crossed, which is itself uncertain by up to twofold, the median resistance of three to five clean general boundaries was about 110% in Al, 30% in Cu and 30% in Ni. Against less certain measurements it was about 110% in Ag, 50% in Au and 90% in Mo. In Zn the search gave too few boundaries to compare. Earlier studies by this method missed too, as real boundaries in bulk metals resisted more than the calculated ones.", "elements'_coincidence_boundaries": "This method missed its lab check. As a share of what measured polycrystals show for each boundary crossed, which is itself uncertain by up to twofold, the median resistance of clean coincidence boundaries was about 90% in Al, 20% in Cu and 20% in Ni. Against less certain measurements it was about 50% in Au and 80% in Mo. Aluminium's coherent twin resisted 9 times as much as in its one measurement, in each of two programs. Earlier studies by this method missed too, as real boundaries in bulk metals resisted more than the calculated ones."}, "our_tests": "In r²SCAN, this crystal's films and square lines of 5 to 20 nm on the Cartesian axes differ by up to 0.1% between the relaxation-time approximation and a fuller solution.", "doubts": ["Some of these results are doubtful; see the notes after them."], "calculated_inputs": {"r²SCAN": {"bulk_resistivity_averaged_over_directions_uOhm_cm": 2.81, "bulk's_current_weighted_mean_free_path_nm": 31.3, "boundaries_calculated": 5, "their_mean_specific_resistance_fOhm_m2": 0.241, "its_standard_error_percent": 7.0, "their_least_and_most_fOhm_m2": [0.194, 0.294]}, "PBEsol": {"bulk_resistivity_averaged_over_directions_uOhm_cm": 2.35, "bulk's_current_weighted_mean_free_path_nm": 36.8, "boundaries_calculated": 5, "their_mean_specific_resistance_fOhm_m2": 0.259, "its_standard_error_percent": 7.3, "their_least_and_most_fOhm_m2": [0.204, 0.317]}, "LAK": {"bulk_resistivity_averaged_over_directions_uOhm_cm": 4.72, "bulk's_current_weighted_mean_free_path_nm": 19.6, "boundaries_calculated": 5, "their_mean_specific_resistance_fOhm_m2": 0.224, "its_standard_error_percent": 6.5, "their_least_and_most_fOhm_m2": [0.187, 0.271]}, "PBEsol+SOC": {"bulk_resistivity_averaged_over_directions_uOhm_cm": 2.79, "bulk's_current_weighted_mean_free_path_nm": 31.0, "boundaries_calculated": 5, "their_mean_specific_resistance_fOhm_m2": 0.287, "its_standard_error_percent": 7.6, "their_least_and_most_fOhm_m2": [0.222, 0.351]}}, "trench_widths_nm": [6, 8, 10, 12, 15, 20, 30, 50], "resistivity_with_no_liner_in_r²SCAN_by_width_uOhm_cm": {"phonons": 2.81, "walls": [10.2, 7.66, 6.13, 5.1, 4.07, 3.03, 1.98, 1.15], "boundaries": [4.02, 3.02, 2.41, 2.01, 1.61, 1.21, 0.804, 0.483], "whole": [17.0, 13.5, 11.4, 9.93, 8.49, 7.05, 5.6, 4.45]}, "resistance_by_width_Ohm_per_um": {"with no liner": {"r²SCAN": [2370, 1050, 568, 345, 189, 88.1, 31.1, 8.89], "PBEsol": [2320, 1020, 548, 331, 180, 83.0, 28.8, 8.03], "LAK": [2670, 1220, 669, 414, 232, 112, 41.6, 12.7], "PBEsol+SOC": [2450, 1090, 585, 354, 194, 90.1, 31.7, 9.0]}, "with a 0.5 nm liner": {"r²SCAN": [3350, 1350, 690, 404, 214, 96.4, 32.9, 9.18], "PBEsol": [3290, 1320, 668, 389, 204, 90.9, 30.5, 8.29], "LAK": [3730, 1550, 806, 481, 261, 122, 43.9, 13.0], "PBEsol+SOC": [3470, 1400, 712, 416, 219, 98.7, 33.5, 9.29]}, "with a 1 nm liner": {"r²SCAN": [null, 1810, 858, 481, 244, 106, 34.9, 9.48], "PBEsol": [null, 1770, 833, 464, 233, 100, 32.4, 8.57], "LAK": [null, 2040, 993, 568, 296, 133, 46.4, 13.4], "PBEsol+SOC": [null, 1870, 886, 496, 251, 109, 35.6, 9.6]}, "with a 2 nm liner": {"r²SCAN": [null, null, 1450, 721, 329, 130, 39.5, 10.1], "PBEsol": [null, null, 1420, 701, 316, 124, 36.8, 9.18], "LAK": [null, null, 1650, 838, 394, 162, 52.1, 14.3], "PBEsol+SOC": [null, null, 1510, 747, 339, 134, 40.3, 10.3]}}, "in_a_12_nm_trench_with_a_1_nm_liner": {"resistance_by_the_grains'_length_Ohm_per_um": {"a third of the conductor's width": {"r²SCAN": 691, "PBEsol": 690, "LAK": 763, "PBEsol+SOC": 745}, "the conductor's width": {"r²SCAN": 481, "PBEsol": 464, "LAK": 568, "PBEsol+SOC": 496}, "three times the conductor's width": {"r²SCAN": 411, "PBEsol": 389, "LAK": 504, "PBEsol+SOC": 413}, "endless": {"r²SCAN": 376, "PBEsol": 351, "LAK": 471, "PBEsol+SOC": 371}}, "range_across_methods_at_the_usual_length_as_percent_of_their_mean": 21.0}, "against_copper": {"about": "Copper's line is calculated likewise, in the same trench and functional, from 24 boundaries. PBEsol+SOC is set against its PBEsol. Where a ratio stays near 1, a small error moves the widths a long way. Copper's calculated boundaries resist several times less than measured polycrystals imply, and some other metals' came nearer, so a comparison may well favour copper. An equal error in two conductors wouldn't cancel.", "with no liner, against copper with a 2 nm liner, in trenches of 9 to 50 nm": {"resistance_over_copper's_in_r²SCAN_by_width": [null, null, 0.526, 0.65, 0.79, 0.951, 1.14, 1.32], "trench_widths_at_which_it_resists_less_nm": {"r²SCAN": "9 to 22", "PBEsol": "9 to 24.9", "LAK": "9 to 16.6", "PBEsol+SOC": "9 to 20.6"}, "those_in_r²SCAN_if_boundaries_resisted_three_times_as_much": {"in both": "9 to 24.6", "in copper alone": "9 to 45"}}, "with a 0.5 nm liner, against copper with a 2 nm liner, in trenches of 9 to 50 nm": {"resistance_over_copper's_in_r²SCAN_by_width": [null, null, 0.639, 0.762, 0.895, 1.04, 1.2, 1.36], "trench_widths_at_which_it_resists_less_nm": {"r²SCAN": "9 to 18.4", "PBEsol": "9 to 20.3", "LAK": "9 to 14.3", "PBEsol+SOC": "9 to 17.1"}, "those_in_r²SCAN_if_boundaries_resisted_three_times_as_much": {"in both": "9 to 20.4", "in copper alone": "9 to 40.6"}}, "with a 1 nm liner, against copper with a 2 nm liner, in trenches of 9 to 50 nm": {"resistance_over_copper's_in_r²SCAN_by_width": [null, null, 0.794, 0.906, 1.02, 1.14, 1.28, 1.41], "trench_widths_at_which_it_resists_less_nm": {"r²SCAN": "9 to 14.3", "PBEsol": "9 to 15.4", "LAK": "9 to 11.6", "PBEsol+SOC": "9 to 13.2"}, "those_in_r²SCAN_if_boundaries_resisted_three_times_as_much": {"in both": "9 to 15.7", "in copper alone": "9 to 35.5"}}, "with no liner, against copper with a 1 nm liner, in trenches of 7 to 50 nm": {"resistance_over_copper's_in_r²SCAN_by_width": [null, 0.785, 0.899, 0.982, 1.07, 1.17, 1.29, 1.41], "trench_widths_at_which_it_resists_less_nm": {"r²SCAN": "7 to 12.5", "PBEsol": "7 to 13.5", "LAK": "7 to 9.8", "PBEsol+SOC": "7 to 11.4"}, "those_in_r²SCAN_if_boundaries_resisted_three_times_as_much": {"in both": "7 to 13.9", "in copper alone": "7 to 33.5"}}, "with a 1 nm liner, against copper with a 1 nm liner, in trenches of 7 to 50 nm": {"resistance_over_copper's_in_r²SCAN_by_width": [null, 1.34, 1.36, 1.37, 1.39, 1.41, 1.45, 1.51], "trench_widths_at_which_it_resists_less_nm": {"r²SCAN": "none", "PBEsol": "none", "LAK": "none", "PBEsol+SOC": "none"}, "those_in_r²SCAN_if_boundaries_resisted_three_times_as_much": {"in both": "none", "in copper alone": "7 to 18.9"}}}, "conventional_cell_by_method": {"r²SCAN": {"a_A": 4.1245}, "PBEsol": {"a_A": 4.0826}, "LAK": {"a_A": 4.258}}, "primitive_cell_in_r²SCAN": {"vectors_A": [[0.0, 2.0622, 2.0622], [2.0622, 0.0, 2.0622], [2.0622, 2.0622, 0.0]], "fractional_sites": [["Au", 0.0, 0.0, 0.0]]}, "notes_on_the_results": {"doubts": ["The bulk's resistivity in LAK differs from r²SCAN's by +68%, and its volume by +10.0%.", "At 1 of its 5 boundaries, in one method or more, a crystal's potential in the slab strays from its bulk's by over 0.15 eV somewhere, so the slab may be too short."]}, "run_times": ["r²SCAN relaxation of the crystal, with a search for lower electronic states, in the DFT code (1 atoms): 16 s on 16 vCPUs (AMD EPYC).", "PBEsol relaxation of the crystal, with a search for lower electronic states, in the DFT code (1 atoms): 14 s on 32 vCPUs (AMD EPYC).", "LAK relaxation of the crystal, with a search for lower electronic states, in the DFT code (1 atoms): 23 s on 32 vCPUs (AMD EPYC).", "r²SCAN phonons and phonon-limited resistivity, in the DFT code (1 atoms): 75 s on 32 vCPUs (AMD EPYC).", "PBEsol phonons and phonon-limited resistivity, in the DFT code (1 atoms): 110 s on 32 vCPUs (AMD EPYC).", "LAK phonons and phonon-limited resistivity, in the DFT code (1 atoms): 133 s on 32 vCPUs (AMD EPYC).", "PBEsol with spin–orbit coupling phonons and phonon-limited resistivity, in the DFT code (1 atoms): 150 s on 32 vCPUs (AMD EPYC)."]}